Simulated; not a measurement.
{"formula": "HfS2", "space_group": "P-3m1", "property": "point defect", "of": {"defect": "Ta on Hf's site"}, "method": {"name": "HSE06 supercell at one k-point, with the atoms relaxed from where r²SCAN+rVV10 left them after a search in PBEsol, and corrected for its size, with r²SCAN+rVV10's changes of energy in a larger supercell of 108 atoms", "program": "VASP 6.6.1, with our DFT code for the band gap and the permittivities, and pydefect 0.10.1 for the correction", "known_error": "Twenty donors' levels were 0.13 eV from measured ones on average, but the eight deeper than 0.1 eV were 0.3 off and the worst 1.2; those tests had no larger supercell and no relaxation in the hybrid."}, "notes": ["Charges from +1 to −3 were calculated, in a supercell of 54 atoms whose images lie 10.9 Å apart. There, at one mean-value k-point, away from Γ, VASP relaxed 17 defect structures with PBEsol, and then, with r²SCAN+rVV10, the best at each charge that the defect held. A relaxation stops, often at its first step in the second functional, once it is predicted to gain under 4 meV more in the first or 8 meV in the second, and that gain is counted. One that runs out of steps may have up to 50 meV left. The size correction (after Kumagai and Oba) uses a static permittivity of 5 to 36 by axis.", "Where Ta has a partly filled d or f shell, its levels are less sure, since its starting structures and spins are r²SCAN's, and a hybrid too can misplace such a shell.", "Only the nearest neighbours are listed, so longer bonds may be left out.", "The remaining notes are on the crystal's structure and ground state.", "The gap in r²SCAN+rVV10 is typically 20 to 30% too narrow, by our tests."], "caution": "Some of these results are doubtful; see the notes after them.", "values": {"host_band_gap_eV": 1.88, "stable_charges": [1, 0, -1], "transition_levels": [{"charges": "+1/0", "above_valence_band_eV": 1.49, "below_conduction_band_eV": 0.39}, {"charges": "0/-1", "above_valence_band_eV": 1.87, "below_conduction_band_eV": 0.01}], "capture_of_a_carrier": {"charge_before": 0, "captures": "hole", "zero_phonon_line_eV": 1.49, "relaxation_energy_eV": 0.31, "mean_phonon_energy_meV": 35, "huang_rhys_factor": 8.7, "classical_barrier_to_nonradiative_capture_eV": 1.14, "emission_peak_if_radiative_eV": 1.18, "emission_width_at_300_K_eV": 0.32}}, "structure": {"cell": {"a": 3.63, "c": 5.88}, "sites": [["Hf", "1a", 0, 0, 0], ["S", "2d", "1/3", "2/3", 0.2445]], "relaxed_in": "r²SCAN+rVV10", "starting_structure": "a calculated one from the Materials Project"}, "ground_state": {"method": "r²SCAN+rVV10", "program": "our DFT code", "energy_above_hull_meV_per_atom": 0, "magnetic_order": "none"}, "notes_on_the_results": {"notes": ["VASP then relaxed the perfect cell and four of the defect's structures in HSE06, on the same lattice but without dispersion forces. The perfect cell's atoms moved by up to 0.01 Å, which gained 0.01 eV, and the defect's structures were given the same moves beforehand. The valence-band top is the perfect cell's highest level, moved by r²SCAN's step from its k-point to the true top. The gap of 1.88 eV is HSE06's by our DFT code on r²SCAN's structure, plus the 0.02 eV by which relaxing widened it at the cell's k-point. These values leave out spin–orbit coupling, which hardly changes the ground state's gap.", "With r²SCAN+rVV10, VASP also relaxed the states that are stable or nearly so in a larger supercell, of 108 atoms whose images lie 13.9 Å apart, and corrected them likewise. That changed their energies by −0.08 eV at +1, +0.11 eV at 0 and −0.08 eV at −1. HSE06 wasn't run in that cell, and its energies at those charges are given the same changes. A still larger cell might move a level by up to as much again, either way.", "As the Fermi level rises through the gap, the defect's charge goes from +1 to 0, then −1. (+1/0) lies 1.49 eV above the valence-band top and 0.39 eV below the conduction-band bottom. (0/−1) lies 1.87 eV above the valence-band top and 0.01 eV below the conduction-band bottom.", "Counting from the valence-band top, the study from r²SCAN+rVV10's energies, in HSE06's gap of 1.86 eV on r²SCAN's structure, has (+1/0) at 1.39 eV; (0/−1) unsettled at 1.77 eV. That study's energy at a charge of 0 isn't plain r²SCAN's, whose self-interaction tends to spread a carrier. The trapped electron's energy is taken from its orbital, as calculated in the same structure without that carrier.", "At a charge of +1, it has 6 S at 2.46 Å, where Hf had 6 S at 2.54 Å. At a charge of 0, with one unpaired electron and 69% of the atoms' spin on one Ta, it has 6 S at 2.46 to 2.50 Å, where Hf had 6 S at 2.54 Å. At a charge of −1, it has 6 S at 2.46 to 2.52 Å, where Hf had 6 S at 2.54 Å.", "The defect's own relaxation in HSE06 gained 0.00 eV at +1, 0.00 eV at 0 and 0.02 eV at −1. With self-interaction taken out, the study in r²SCAN traps an electron 0.47 eV from the conduction-band bottom, at a charge of 0. Methods can differ by half an eV or more on such a carrier, even on one structure.", "At a charge of 0 the defect can capture a hole from the valence-band top, which frees 1.49 eV. The atoms then move, by 1.6 amu^½ Å in mass-weighted distance, and give 0.31 eV to phonons, so the emission peaks at 1.18 eV. Of that relaxation, 0.19 eV is the correction for the cell's size, mostly for the ions' polarisation beyond it. The motion and its forces are only those within the cell. By the forces that set off that motion, the phonons' mean energy is 35 meV, and so the Huang–Rhys factor is 8.7. That makes the band 0.24 eV wide at half its height in the cold, and 0.32 eV at 300 K. The two states' parabolas cross 1.1 eV up, which is the classical barrier to capture without light. Any error in HSE06's gap passes into these energies. Stiff modes rule the phonons' mean energy, so the Huang–Rhys factor is a lower bound. In our one test, HSE06 put the emission of C in GaN 0.6 eV too low.", "The level (0/−1) lies so near the conduction-band bottom that the charge −1 may not be stable.", "The remaining notes are on the crystal's structure and ground state.", "Only estimates put some other structures of this formula higher, so one may still be lower. They rest on stored DFT results in our DFT code's r²SCAN, shifted by a fit to the scale of our DFT code's r²SCAN+rVV10. Only the shift depends on structures that a learned potential relaxed."]}, "run_times": {"this_property": ["Our DFT code, r²SCAN single point, 2 runs (3 atoms): 3 s (196 k-points) and 5 s (700 k-points) on 4 vCPUs (AMD EPYC).", "Our DFT code, r²SCAN single point with band energies, 3 runs (3 atoms): from 4 s (320 k-points, bands at 4 k-points) to 6 s (196 k-points, bands at 119 k-points) on 4 vCPUs (AMD EPYC), summing to 15 s.", "Our DFT code, HSE06 single point with band energies (3 atoms, 288 k-points, bands at 4 k-points): 27 s on 16 vCPUs (AMD EPYC).", "Our DFT code, r²SCAN DFPT Γ-point phonons, permittivity and Born charges with their ground state (3 atoms, 288 k-points, 288-point k-mesh for the density and further k-points of its own for the field's response): 22 s on 4 vCPUs (AMD EPYC).", "pydefect, finite-size charge corrections, 29 runs: 2 to 4 s each on 4 vCPUs, summing to 78 s.", "Its runs, timed or not, include those on the perfect crystal, and the semilocal search for the defect's structures."]}}